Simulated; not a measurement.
{"formula": "Ta6SnSb", "space_group": "Pm-3", "property": "relaxed structure and formation energy", "method": {"name": "r²SCAN", "program": "dft", "known_error": "On alloys and other crystals with few anions or none in our tests, it missed measured formation enthalpies by 0.05 eV per atom and volumes by 1.5% on average. Its competing phases and elements may have used one too. Put on one zero, their energies agreed within 0.13 meV per atom in nine of ten, but about one magnetic run in fifty ended in another state."}, "notes": ["A learned potential took the relaxation's first steps, and DFT finished it. No distortion of lower symmetry was looked for, except any that an order of spins or orbitals brings, so the crystal may be unstable against one.", "The values with spin–orbit coupling rest on a further run, with no atom moved. All the others leave it out.", "The hull is built from a list of measured and predicted phases of these elements, in the same method. Most of those were relaxed by a learned potential and then loosely by DFT, which in a few left the potential's cell as it was.", "In our tests the cohesive energies of 22 transition metals missed by 0.4 eV per atom on average, and a compound carries its elements' errors in proportion.", "The states at the Fermi level are averaged over about 0.1 eV.", "The formation energy is relative to bcc Ta, grey Sn and rhombohedral Sb.", "Our list of phases has no other structure of this formula, so none was compared.", "r²SCAN puts grey tin, the reference for Sn, about 0.1 eV per atom too far below white tin, the metal (against the real difference in Mehl et al., arXiv:2010.07168). So a metal's formation energy can be about 0.1 eV too high for each Sn atom, as our fit to measured intermetallics also finds, with a wide scatter. That changes its energy above the hull only where elemental Sn is a competing phase."], "structure": {"cell": {"a": 5.282}, "sites": [["Ta", "6f", 0.2511, 0, 0.5], ["Sn", "1a", 0, 0, 0], ["Sb", "1b", 0.5, 0.5, 0.5]], "relaxed_in": "r²SCAN", "before_relaxation": {"source": "a calculated one from the Open Quantum Materials Database", "space_group": "Pm-3", "cell": {"a": 5.308}, "sites": [["Ta", "6f", 0.2509, 0, 0.5], ["Sn", "1a", 0, 0, 0], ["Sb", "1b", 0.5, 0.5, 0.5]]}}, "values": {"formation_energy_eV_per_atom": -0.131, "energy_above_hull_meV_per_atom": 0, "cohesive_energy_eV_per_atom": 6.82, "band_gap_eV": 0.0, "states_at_fermi_level_per_eV_per_atom": 0.74, "unenhanced_sommerfeld_coefficient_mJ_per_K2_per_mol_of_atoms": 1.75, "density_g_per_cm3": 14.95, "volume_Å3_per_atom": 18.42, "magnetic_order": "none", "formation_energy_with_spin_orbit_eV_per_atom": -0.139, "band_gap_with_spin_orbit_eV": 0.0, "states_at_fermi_level_with_spin_orbit_per_eV_per_atom": 0.8, "dimensions_of_bonding": 3, "is_polar": false, "nearest_neighbours_Å": {"Ta–Ta": 2.63, "Ta–Sb": 2.95, "Ta–Sn": 2.96}, "neighbours": {"Ta": "10 Ta (1 at 2.63, 1 at 2.65 and 8 at 3.23 Å), 2 Sb at 2.95 Å and 2 Sn at 2.96 Å", "Sn": "12 Ta at 2.96 Å [icosahedron]", "Sb": "12 Ta at 2.95 Å [icosahedron]"}, "lowest_mixture_of_other_formulas": [{"formula": "Ta12Sn3Sb", "space_group": "Pmmm", "share_of_atoms": 0.667, "formation_energy_eV_per_atom": -0.107, "structure_is_by_analogy": true}, {"formula": "Ta3Sb", "space_group": "Pm-3n", "share_of_atoms": 0.333, "formation_energy_eV_per_atom": -0.164, "structure_is_from": "the Materials Project"}], "energy_above_that_mixture_meV_per_atom": -5}, "notes_on_the_results": {"notes": ["The relaxed crystal is itself among the listed phases, one from OQMD.", "No lower state came from starting with parallel spins."]}, "run_times": {"relaxation_and_ground_state": ["The learned potential PET-MAD, first guess at the structure, which DFT may not use (8 atoms): 14 s on 4 vCPUs (AMD EPYC).", "r²SCAN single point, 5 runs (8 atoms): from 7 s (250 k-points, light settings) to 13 s (686 k-points) on 4 vCPUs (AMD EPYC), summing to 53 s.", "r²SCAN relaxation (8 atoms, 250 k-points, 4 steps): 13 s on 4 vCPUs (AMD EPYC).", "r²SCAN single point with band energies (8 atoms, 432 k-points, bands at 98 k-points): 16 s on 4 vCPUs (AMD EPYC).", "r²SCAN single point with density of states (8 atoms, 128 k-points, 1,024-point k-mesh for the density of states): 12 s on 4 vCPUs (AMD EPYC).", "r²SCAN+SOC single point with density of states (8 atoms, 128 k-points, 1,024-point k-mesh for the density of states): 11 s on 16 vCPUs (AMD EPYC).", "Together these used 10 vCPU-minutes."]}}